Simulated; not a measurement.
{"formula": "C10H22N2O4Zn", "space_group": "C2/c", "property": "band gap", "method": {"name": "HSE06, without phonons or spin–orbit coupling, but for the values that name the coupling", "program": "dft", "known_error": "In our tests on crystals of molecules or rare-gas atoms, HSE06's gap was 2 to 4.6 eV narrower than our G₀W₀'s and 3.8 narrower than one measured band gap, though 0.3 above one edge of absorption."}, "notes": ["Coordinates of k are in the reciprocal axes of the conventional cell."], "structure": {"cell": {"a": 14.805, "b": 7.161, "c": 11.991, "beta": 96.73}, "sites": [["N", "8f", 0.0908, 0.0364, 0.2175], ["H", "8f", -0.0032, 0.2063, 0.1215], ["H", "8f", 0.0751, 0.3329, 0.2148], ["H", "8f", 0.0757, 0.0119, 0.5439], ["H", "8f", 0.0849, 0.4233, 0.523], ["H", "8f", 0.1374, 0.0827, 0.3884], ["H", "8f", 0.1654, 0.1375, 0.6225], ["H", "8f", 0.17, 0.4092, 0.0538], ["H", "8f", 0.1787, 0.1046, 0.0955], ["H", "8f", 0.1913, 0.3995, 0.4663], ["H", "8f", 0.2036, 0.0734, 0.817], ["H", "8f", 0.2105, 0.1707, 0.2922], ["Zn", "4e", 0, 0.8224, 0.25], ["C", "8f", 0.0332, 0.2064, 0.2062], ["C", "8f", 0.1021, 0.3899, 0.8871], ["C", "8f", 0.1301, 0.0038, 0.6132], ["C", "8f", 0.1397, 0.5029, 0.9879], ["C", "8f", 0.165, 0.0563, 0.3096], ["O", "8f", 0.0343, 0.2826, 0.9004], ["O", "8f", 0.1347, 0.3999, 0.7962]], "relaxed_in": "r²SCAN+rVV10", "starting_structure": "a measured one from the Crystallography Open Database"}, "values": {"band_gap_eV": 6.72, "gap_type": "indirect, but nearly direct", "valence_top_at": "zone-boundary point k = (0.5, 0.5, 0)", "conduction_bottom_at": "Γ", "least_direct_gap_eV": 6.74, "least_direct_gap_at": "zone-boundary point k = (0.5, 0.5, 0)", "band_gap_with_spin_orbit_eV": 6.71}, "ground_state": {"method": "r²SCAN+rVV10", "program": "dft", "energy_above_hull_meV_per_atom": 107, "band_gap_eV": 5.43, "magnetic_order": "none"}, "notes_on_the_results": {"notes": ["The gap with spin–orbit coupling is HSE06's, less the 0.01 eV that the coupling takes from the gap in r²SCAN on this structure.", "The remaining notes are on the crystal's structure and ground state.", "Its volume ends 8% smaller than in the measured structure from which it began. The calculation leaves out thermal and zero-point expansion."]}, "run_times": {"this_property": ["HSE06 single point with band energies (78 atoms, 15 k-points, bands at 7 k-points): 86 s on 16 vCPUs (Intel Xeon).", "r²SCAN single point, 2 runs (78 atoms): 16 s (16 k-points) and 20 s (72 k-points) on 16 vCPUs.", "r²SCAN single point with band energies, 3 runs (78 atoms, 16 k-points): from 17 s (bands at 17 k-points) to 30 s (bands at 51 k-points) on 16 vCPUs, summing to 74 s.", "r²SCAN+SOC single point with band energies (78 atoms, 16 k-points, with a search for the band edges over many further k-points): 40 s on 16 vCPUs (Intel Xeon).", "Together these used 63 vCPU-minutes.", "Of these, the runs added for a study of the band edges with spin–orbit coupling (methods run: r²SCAN, r²SCAN+SOC) used 40 vCPU-minutes.", "A calculation may also rest on runs that weren't added for it."]}}